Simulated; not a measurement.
{"formula": "AlTi4N3", "space_group": "P6_3/mmc", "property": "the elastic constants, and the bulk, shear and Young's moduli", "method": {"name": "small strains, starting from the crystal as relaxed in revPBE+D3", "program": "our DFT code", "run_in": "revPBE+D3", "as_run": ["Our DFT code strained the relaxed crystal, in revPBE+D3."], "in_general": "The cell is strained slightly along each independent direction, its atoms are relaxed, and the elastic constants are read from the stresses, in the ground state's own method and magnetic order. The moduli are Hill's means for a dense polycrystal at 0 K. They say how a perfect crystal gives at first, and nothing of when it yields or breaks. Our DFT code, VASP or ABINIT gives the forces and stresses, and our own scripts fit the constants to them. Outside our DFT code they also relax the atoms, and they correct VASP's stress for its cutoff."}, "notes": ["Our DFT code strained the relaxed crystal, in revPBE+D3."], "structure": {"cell": {"a": 2.943, "c": 23.076}, "sites": [["Al", "2c", "1/3", "2/3", 0.25], ["Ti", "4e", 0, 0, 0.1555], ["Ti", "4f", "1/3", "2/3", 0.054], ["N", "2a", 0, 0, 0], ["N", "4f", "1/3", "2/3", 0.606]], "relaxed_in": "revPBE+D3", "starting_structure": "a measured one from the Crystallography Open Database"}, "values": {"bulk_modulus_in_GPa": 220, "shear_modulus_in_GPa": 171, "Young's_modulus_in_GPa": 408}, "notes_on_the_results": {"notes": ["Elastic constants in GPa (atoms relaxed under strains of about 2%, x along a and y in the plane of a and b): C₁₁ = 445, C₁₂ = 110, C₁₃ = 116, C₃₃ = 408, C₄₄ = 187.", "A polycrystal, by Hill's mean: bulk modulus 220 GPa, shear modulus 171 GPa, Young's modulus 408 GPa, Poisson's ratio 0.19."]}, "run_times": {"this_calculation": ["Our DFT code, revPBE+D3 relaxation in a fixed cell for the elastic constants, 4 runs (16 atoms, 1,587 k-points): from 31 s (6 steps) to 98 s (5 steps) on 16 vCPUs, summing to 3.8 min."]}}